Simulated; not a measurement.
{"formula": "KCuSe3", "space_group": "C2/c", "property": "optical response and colour of a metal", "method": {"name": "r²SCAN+rVV10", "program": "dft", "known_error": "In our tests on 21 metals, its reflectance near 633 nm missed the measured one by 4 percentage points in the median, but by 19 to 28 in copper, TiN and AuAl₂, and in an earlier test by 38 in VN."}, "notes": ["The spectrum is that of independent particles, without local fields or spin–orbit coupling. The free electrons' damping isn't calculated, but taken as 0.1 eV. The transitions between bands are smeared by 0.1 eV, and their lifetimes, which would smooth peaks and dips, are left out.", "A reflectance is a flat surface's at normal incidence, and the colour is that of its mirror reflection in daylight. They and ε are means over polarisations. The film is free-standing and has that mean ε, and the sunlight is AM1.5G. The sphere is far smaller than the wavelength, and a value for a range is a mean over photon energy.", "r²SCAN+rVV10 puts the filled d bands of Cu too high, so any transitions from them begin too low, in a true metal by some tenths of an eV.", "The lowest plasmon is taken as the first energy at which ε₁ rises through zero with an ε₂ under 2, or under 5 if that zero is sharp. The strongest peak of energy loss can lie far higher. Over 8 eV ε₁ often grazes zero, so the plasmon can be many eV wide, and another zero could have counted. Its energy hasn't been tested against measurement."], "structure": {"cell": {"a": 6.857, "b": 9.831, "c": 7.299, "beta": 102.49}, "sites": [["K", "4e", 0, 0.2086, 0.25], ["Cu", "4e", 0, 0.5618, 0.25], ["Se", "4e", 0, 0.8194, 0.25], ["Se", "8f", 0.216, 0.4576, 0.0619]], "relaxed_in": "r²SCAN+rVV10", "starting_structure": "a calculated one from the Alexandria database"}, "values": {"unscreened_plasma_energy_of_free_electrons_eV": 2.91, "least_unscreened_plasma_energy_over_polarisations_eV": 1.39, "polarisation_of_plasmon_and_onset": "in the direction in which the crystal conducts best", "lowest_plasmon_eV": 13.92, "interband_onset_eV": null, "reflectance_percent": {"450 nm": 27, "550 nm": 28, "633 nm": 34, "650 nm": 35}, "permittivity_at_633_nm": {"ε1": 0.24, "ε2": 6.2}, "interband_ε2": {"0.5 eV": 30, "0.75 eV": 23, "1 eV": 16, "1.25 eV": 11, "1.5 eV": 9.3, "2 eV": 5.9, "3 eV": 6.0, "5 eV": 3.7}, "colour_CIELAB": {"L*": 61, "a*": 4, "b*": 2, "C*": 4}, "sunlight_absorbed_by_an_opaque_piece_percent": 62, "daylight_through_a_10_nm_film_percent": 57, "width_of_hyperbolic_range_eV": 0.0, "absorption_of_a_small_sphere_in_water_um2_per_um3": {"400 to 700 nm": 18, "700 to 1350 nm": 8.9}, "mean_interband_ε2_from_800_to_2500_nm": 16}, "ground_state": {"method": "r²SCAN+rVV10", "program": "dft", "energy_above_hull_meV_per_atom": 46, "magnetic_order": "none"}, "notes_on_the_results": {"notes": ["The free electrons' plasma energy is 2.91 eV (4.4 at 51° from c, 1.9 along b and 1.4 at 39° from a). The plasmon is given for light polarised in the direction in which the crystal conducts best. That polarisation's ε₁ first rises through zero at 4.68 eV, but with an ε₂ of 3.7 that is too damped to count as a plasmon. With such a loss a zero counts only if its width is under a fifth of its energy, and this one's width is 1.17 eV. The lowest zero that is sharp, or has little loss, is the plasmon at 13.92 eV.", "For light polarised in the direction in which the crystal conducts best, the ε₂ of the transitions between bands is already over 1 at 0.3 eV, the lowest energy that is looked at, so no onset is given. A clear window, in which it stays under 1 just above the plasmon, is looked for only where the plasmon lies under 5 eV.", "At 633 nm, by axis, ε is −6.1 + 9.3i at 49° from c, 3.4 + 4.1i at 37° from a and 3.4 + 5.2i nearly perpendicular to the ac plane. Depending on the polarisation, the reflectance runs from 19 to 57%, a contrast of 38 points.", "Between 0.5 and 5 eV, a small sphere of it in water absorbs with its most prominent peak at 4.36 eV, where its cross-section for each volume is 45 μm² per μm³ and ε is −1.8 + 4.7i for the polarisation that absorbs most. The sphere's plasmon needs ε₁ near −3.5 and a small ε₂.", "From 0.61 eV to 4.72 eV, ε₁ is negative for one polarisation and positive for another, and that is the widest of several such stretches. But to count as hyperbolic it has to be larger in size than ε₂ in both, and no such range is 0.05 eV wide. Within that stretch it comes nearest at 1.74 eV, where ε is −10 + 12i at 51° from c and 3.4 + 3.9i at 38° from a.", "The remaining notes are on the crystal's structure and ground state.", "The crystal's relaxation began in space group P-1 with 10 atoms in the primitive cell, and ended within 0.03 Å of the higher symmetry of space group C2/c."]}, "run_times": {"this_property": ["r²SCAN+rVV10 single point with independent-particle optics (10 atoms, 288 k-points, 72-point k-mesh for the optics, 145 bands, k·p interpolation between the k-points): 55 s on 16 vCPUs (Intel Xeon)."]}}